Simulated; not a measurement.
{"material": "amorphous Nb₄₇Ti₄₇Si₆ oxide", "nominal_atomic_percent": {"Nb": 14.53, "O": 69.09, "Si": 1.85, "Ti": 14.53}, "how_its_cells_were_made": "The learned potential PET-MAD-S 1.6 cooled 6 melts of about 97 atoms (starting temperature 3100 to 4000 K) at 69 to 87 K/ps, with its pressure corrected to DFT's, to 45% of their starting temperature, and then to 300 K in a few ps. VASP, in r²SCAN+rVV10 without spin, then relaxed each glass's atoms and volume at 0 K. Springs kept the hot anions from pairing. So fast a quench leaves more disorder than a real glass has, and the composition may really crystallise or unmix.", "cell": "Number 1 of 6. One cell's values scatter about the glass's.", "atoms_in_the_cell": {"Nb": 14, "O": 67, "Si": 2, "Ti": 14}, "structure": {"method": "A learned potential's quench, last relaxed in r²SCAN+rVV10 by our DFT code.", "cubic_cell_side_angstrom": 10.618, "positions_angstrom": {"Nb": [[3.41, 0.79, 9.52], [3.55, 3.97, 0.38], [6.87, 1.65, 10.04], [2.32, 9.96, 6.43], [6.6, 7.8, 5.5], [2.84, 4.68, 3.25], [3.32, 6.68, 8.25], [4.02, 7.7, 1.08], [4.88, 4.62, 5.68], [0.11, 4.84, 8.31], [0.77, 7.22, 10.36], [8.03, 0.33, 4.79], [9.65, 8.07, 6.89], [6.53, 2.8, 2.46]], "O": [[7.04, 10.14, 3.39], [6.46, 4.77, 8.3], [3.13, 8.56, 2.47], [7.09, 10.45, 9.61], [8.56, 1.77, 6.13], [2.23, 0.18, 8.19], [7.65, 2.32, 8.35], [3.17, 5.67, 1.55], [0.99, 2.71, 4.23], [10.37, 5.32, 10.36], [8.91, 9.06, 8.25], [5.53, 6.46, 6.06], [5.32, 9.04, 0.89], [5.46, 6.43, 1.2], [5.36, 2.66, 3.84], [3.68, 5.31, 7.06], [5.16, 1.83, 9.41], [0.97, 0.01, 2.2], [2.78, 8.14, 7.24], [6.91, 4.22, 5.67], [7.04, 4.56, 2.56], [3.93, 0.69, 3.41], [6.26, 9.03, 6.96], [6.38, 1.04, 1.3], [6.36, 0.96, 5.65], [10.11, 3.2, 1.87], [5.07, 7.29, 8.65], [9.26, 4.61, 7.14], [0.43, 1.7, 6.79], [5.12, 3.37, 1.01], [9.43, 5.81, 2.18], [7.73, 5.6, 0.12], [7.63, 6.48, 4.29], [9.44, 7.72, 10.58], [3.16, 3.86, 5.02], [8.01, 1.98, 3.42], [7.52, 7.77, 1.82], [0.51, 9.2, 6.47], [1.4, 5.74, 3.68], [2.77, 2.65, 9.88], [4.24, 5.21, 9.72], [4.58, 10.0, 8.94], [5.02, 2.81, 6.51], [7.84, 3.0, 0.47], [9.38, 4.12, 4.4], [10.07, 6.66, 5.19], [8.39, 9.26, 5.49], [5.67, 7.85, 3.8], [8.64, 10.05, 0.96], [0.65, 9.11, 9.94], [8.02, 6.95, 6.68], [3.12, 0.18, 0.6], [2.87, 1.37, 6.01], [4.69, 5.35, 3.83], [1.76, 10.02, 4.44], [4.09, 9.96, 5.7], [10.44, 6.87, 8.11], [2.91, 7.73, 10.19], [10.3, 8.6, 3.39], [1.78, 5.84, 9.18], [9.73, 0.71, 9.19], [9.92, 0.54, 4.12], [7.05, 7.7, 9.78], [2.6, 3.31, 2.04], [10.27, 3.18, 9.08], [0.94, 7.14, 1.5], [1.34, 4.22, 7.07]], "Si": [[7.99, 7.19, 0.37], [0.36, 10.04, 3.59]], "Ti": [[2.77, 10.37, 2.41], [6.89, 2.64, 6.65], [6.41, 6.43, 2.86], [9.17, 4.45, 0.89], [1.62, 2.77, 5.91], [8.71, 5.39, 5.51], [4.49, 1.1, 5.1], [9.54, 9.69, 9.94], [6.09, 5.81, 9.53], [9.62, 1.93, 7.91], [6.97, 9.83, 1.6], [9.9, 2.64, 3.54], [10.53, 6.77, 3.26], [6.07, 9.03, 8.73]]}}, "density": {"method": "The volume that VASP's r²SCAN+rVV10 gave after the learned potential's quench.", "known_error": "It was 4% from the measured density (root mean square) in 45 oxide glasses and dense films.", "g_per_cm3": 4.3}, "thermal_conductivity": {"method": "Calculated by the harmonic theory of Allen and Feldman, in r²SCAN+rVV10 without spin, by our plane-wave PAW DFT code. That relaxed the cell's atoms again at its volume, to 0.003 eV/Å, and found its force constants by perturbation theory, at 500 eV and Γ. They were interpolated to 4×4×4 wavevectors, with the long-ranged forces of the Born charges. A mode's diffusivity sums its couplings to the others by the heat flux, and we gave that sum's delta function a Gaussian's standard deviation of 1.2 meV, which is four spacings of the lower half of the modes. The modes have Bose–Einstein statistics, and the structure is frozen at every temperature. Anharmonicity, the long free paths of sound waves, any electrons' heat and a film's interfaces are left out.", "known_error": "It usually reads low, and it failed its check on films. For about 55 bulk oxide glasses at room temperature, it gave a median 0.8 of the measured value, and 0.65 to 1.1 for eight in ten. About a quarter of those were measured as diffusivities, which we multiplied by our own heat capacities. For 19 oxide and nitride films the median was 0.8 too, but that range was 0.5 to 1.6, and it predicted the changes between one laboratory's films no better than assuming none. In–Zn and In–Ga–Zn oxides read 0.45 to 0.75, and no oxide of Hf or Zr could be checked. Other temperatures are nearly unchecked, and the cold values can be much lower still, as Si₃N₄'s was at 100 K.", "cautions": ["Some of these results are doubtful; see the notes after them."], "at_300_k_w_per_m_k": 0.994, "along_x_y_and_z_at_300_k_w_per_m_k": [0.956, 1.02, 1.01], "by_temperature_w_per_m_k": {"100 K": 0.49, "150 K": 0.684, "200 K": 0.821, "250 K": 0.921, "300 K": 0.994, "400 K": 1.09, "500 K": 1.14, "600 K": 1.18}, "notes_on_the_results": {"cautions": ["In this cell, some interpolated modes away from Γ are imaginary, and are left out."]}}, "dielectric_response": {"method": "Perturbation theory in r²SCAN+rVV10 by our DFT code, on a shifted 2×2×2 mesh, with the ions' part from the harmonic modes at Γ. One soft mode can dominate that part in a cell.", "known_error": "These weren't themselves checked against measurements. In 356 oxide cells both constants were a median 2% above those of a method in VASP, whose static constant erred by about 25% against measured oxides. That one was 1.6 to 1.8 times too high for five of nine films with much La or Zr, and only 0.4 to 0.6 of the four highest measured constants, those of Nb₂O₅, SrTa₂O₆, LaLuO₃ and a bismuth borate.", "electronic_dielectric_constant": 5.1, "static_dielectric_constant": 28.7, "mean_born_charges_e": {"Nb": 6.4, "O": -2.57, "Si": 3.91, "Ti": 5.34}}, "run_times": ["r²SCAN+rVV10 relaxation, perturbation theory with a field and Allen–Feldman sums in our DFT code (97 atoms): 445 s on 16 vCPUs (AMD EPYC)."]}